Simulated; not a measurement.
{"property": "capture of carriers at a defect's level", "host": "α-quartz SiO₂", "formula": "SiO2", "space_group": "P3_221", "defect": "an interstitial F next to an interstitial F", "symbol": "F_i–F_i", "level": "(0/-1)", "method": "Every value is calculated by DFT, and not measured, in our plane-wave PAW DFT code. Each is under its method's name: the screened hybrid HSE06; DD-r²SCAN, which is r²SCAN with a share of 1/ε∞ = 0.417 of unscreened exact exchange; the middle-range hybrid HISS; or plain r²SCAN, whose gap is too narrow. The cell has 144 sites, on r²SCAN's lattice, with one mean-value k-point and smooth cutoffs centred on 510 eV (HSE06 and HISS) and 570 eV (DD-r²SCAN and r²SCAN). Each charge's start came from a search of many sites, shapes and spins in r²SCAN and HSE06, on an earlier build. HSE06 relaxed those starts. To find two states that a downhill path joins, one charge's structure is then given the other charge and relaxed. Each method relaxed both states at those spins, and followed each along the line through the minima, with closed shells kept unpolarised. Lower electronic states were searched for at both minima's structures, and not at the other points. The points take a looser SCF tolerance than the default, which moved a test's energy by under 0.2 meV. Where the carrier leaves its orbital on the defect, the difference of the two curves is extended as a straight line. Levels have Kumagai and Oba's correction (Phys. Rev. B 89, 195205), and count from that method's own band edges. The ions beyond the cell are added, as a second vibration that a point charge displaces, to the relaxation energies, Huang–Rhys factors, light, barriers and cross-sections. Cross-sections follow Alkauskas, Yan and Van de Walle (Phys. Rev. B 90, 075202), on each method's anharmonic curves. All take HSE06's electron–phonon coupling with the bands within 26 meV of the edge, uncorrected for the cell's charge, and a point charge's Sommerfeld factor at HSE06's harmonic mean mass. That analysis is by our own code. There is no spin–orbit coupling, dispersion term, vibrational entropy or narrowing of the gap by vibrations.", "lab_check": {"result": "This kind missed most of the marks that were set before it was compared with measurements. Only its levels passed. The figures are HSE06's, mostly for Si, Ge and GaN, and no gate oxide or silicon nitride was checked.", "levels": "Passed in HSE06 and DD-r²SCAN, and missed in the other two. 55 of 57 were found, and missed by 0.13 eV on average (10% of the gap), and by up to 0.67. DD-r²SCAN's missed by 0.13, HISS's by 0.18 and r²SCAN's by 0.28. Differences within a host missed by 0.14 eV, which is 90% of their mean size, though those over 0.2 eV had the right sign in 93% of pairs. The only three in oxides (Ga₂O₃ and ZnO) were all about 0.4 eV too shallow (34 to 71% of their depth). HSE06's gaps of GaN and AlN are 8% too narrow, and the other hybrids' 5 to 16% too wide. Oxides' gaps may be further off.", "relaxation_energies": "Missed. 20 were too large by 0.17 eV on average (53% of the measured mean), as an offset and not a factor, and the other hybrids' were larger still. In GaN about 0.07 eV of that comes from how the measured ones are defined. Changes within a host were good to 28%, and those over 0.1 eV had the right sign in 96% of pairs. Ten phonon energies were 37% too low, largely as they leave out the ions beyond the cell.", "light": "Missed. All 16 energies were too low, by 0.45 eV on average (17%; DD-r²SCAN's missed by 12% and HISS's by 11%) and by up to 1.3 in ZnO, though changes over 0.2 eV within a host all had the right sign. Ten widths in GaN were within 11% on average, but their order was unreliable.", "cross_sections": "Missed badly. 30 of 44 got a value. The 16 that release under three times their relaxation energy were off by a median factor of 10, and by up to 10⁵. The other 14 were off by a median factor of about 6,000, and by up to 10¹⁰ or more, nearly all too low, as were all 7 at attractive centres.", "barriers": "Missed. The cross-sections' own had a value for only 11, which missed by 0.02 eV on average, or as much as their size. Of the 16 classical barriers on the curves, 8 were under 0.1 eV, and the rest were 0.12 to 2.3 eV. So a high barrier or a small cross-section here doesn't show that the real capture is slow."}, "known_error": "A random sample, of 69 levels of 25 defects, was repeated in HSE06 in a cell about twice as large, at one k-point. In gaps over 2 eV the levels moved by 0.3% of the gap on average, the relaxation energies by 1.5% of their mean and the barriers by 5% of theirs. In narrower gaps those were 1.3%, 7% and 27%, the last mostly in a few cases. Cross-sections typically moved under twofold, but at worst by over 10⁵ (in Ge). By the later, fuller set of those repeats, about one in nine distances between the minima, and one in seven Huang–Rhys factors, moved by 10% or more. Searching 26 crossings in all coordinates changed their barriers by about 20% of their mean, and lowered 5 by over 0.1 eV. In a small cell, VASP's HSE06 repeated 172 sums of the two relaxation energies to 0.3% of their mean in the wider gaps, and to 0.5% in the narrower. In one more it ended in another electronic state, and was 55% higher. A barrier that rests on an extended curve is rough. Searching 61 defects again, with three times the random moves, found a lower state at 7 of their 183 stable charges (4%).", "definitions": "Q is the mass-weighted distance along the straight line from the higher charge's minimum (x = 0) to the lower's (x = 1). A charge's relaxation energy is its energy at the other's structure above its own minimum. Its phonon energy is from the cell's curvature along Q about that minimum, and its Huang–Rhys factor counts the phonons in its relaxation. A barrier on the curves is the least classical energy at which the two states meet, with the carrier at its band's edge. Tunnelling or a crossing off the line can make a real activation energy far lower, and a repulsive centre's field adds to it. Marcus's is (released − λ)²/4λ, for the mean relaxation energy λ, where the two are within twofold. A capture is inverted if it releases more than the final charge's relaxation energy. Light's energies are vertical ones, between the level and that band's edge. They're given where they lie in the gap and both charges keep the carrier on the defect, and don't show that it glows. A width is at half height, for a Gaussian. It takes one vibration along the line for all those in the cell, and so is narrower than they would give wherever soft and stiff ones both take part. A cross-section is for direct capture by many phonons alone, into one final structure, and is the coefficient over √(3kT/m), with the density-of-states mass. It leaves out capture through excited or hydrogen-like states, other vibrations, Auger capture and light, so a real one can be far larger. The carrier is taken to be in its band, though many oxides trap holes by themselves. A host's atom between the sites, with an empty site beside it, has sometimes just swung aside by about 1 Å, with its bonds whole. A small v is a vacancy.", "notes_with_values_in_HSE06_unless_they_name_another_method": ["Some of these results are doubtful; see the notes after them."], "band_gap_eV": {"HSE06": 7.82, "DD-r²SCAN": 10.58, "HISS": 8.97, "r²SCAN": 6.61}, "level_above_valence_band_eV": {"HSE06": 3.58, "DD-r²SCAN": 5.07, "HISS": 4.25, "r²SCAN": 2.33}, "distance_between_the_minima_u½Å": {"HSE06": 14.19, "DD-r²SCAN": 14.56, "HISS": 14.49, "r²SCAN": 14.13}, "longest_move_of_an_atom_Å": {"HSE06": 1.58, "DD-r²SCAN": 1.7, "HISS": 1.7, "r²SCAN": 1.61}, "part_of_each_relaxation_energy_from_ions_beyond_the_cell_eV": 0.33, "states": [{"charge": 0, "net_spin_μB": 0, "structure_in_HSE06": "One F lies between the sites, with 1 Si at 1.58 Å. One F lies between the sites, with 1 Si at 1.58 Å. One O lies 0.83 Å from a 2-fold site of O, with 1 O at 1.44 Å and 1 Si at 1.65 Å. A 2-fold site of O is empty, 1.38 Å from the F, 1.01 Å from the F and 2.06 Å from the O. Of the host's other atoms, these have drawn apart: Si–O from 1.61 to 2.41 Å.", "relaxation_energy_eV": {"HSE06": 3.66, "DD-r²SCAN": 5.34, "HISS": 4.97, "r²SCAN": 2.29}, "phonon_energy_meV": {"HSE06": 46, "DD-r²SCAN": 53, "HISS": 52, "r²SCAN": 46}, "Huang_Rhys_factor": {"HSE06": 75.0, "DD-r²SCAN": 97.0, "HISS": 92.0, "r²SCAN": 45.0}}, {"charge": -1, "net_spin_μB": 1, "structure_in_HSE06": "One F lies between the sites, with 1 Si at 1.70 Å. One F lies between the sites, with 1 Si at 1.65 Å. Those two atoms are 2.38 Å apart.", "relaxation_is_a_rough_one_from_an_extended_curve_in": "HSE06, DD-r²SCAN, HISS and r²SCAN", "relaxation_energy_eV": {"HSE06": 5.71, "DD-r²SCAN": 6.39, "HISS": 6.32, "r²SCAN": 5.32}, "phonon_energy_meV": {"HSE06": 44, "DD-r²SCAN": 49, "HISS": 48, "r²SCAN": 41}, "Huang_Rhys_factor": {"HSE06": 120.0, "DD-r²SCAN": 130.0, "HISS": 130.0, "r²SCAN": 120.0}}], "electron_capture": {"reaction": "F_i–F_i(0) + e⁻ → F_i–F_i(-1)", "centre": "neutral", "energy_released_eV": {"HSE06": 4.25, "DD-r²SCAN": 5.51, "HISS": 4.72, "r²SCAN": 4.28}, "barrier_rests_on_an_extended_curve_in": "DD-r²SCAN, HISS and r²SCAN", "Marcus's_barrier_eV": {"HSE06": 0.01, "DD-r²SCAN": 0.01, "HISS": 0.04}, "absorbed_light_that_frees_the_carrier_eV": {"r²SCAN": 6.57}, "no_cross_section": "No usable electron–phonon coupling was obtained."}, "hole_capture": {"reaction": "F_i–F_i(-1) + h⁺ → F_i–F_i(0)", "centre": "attractive", "energy_released_eV": {"HSE06": 3.58, "DD-r²SCAN": 5.07, "HISS": 4.25, "r²SCAN": 2.33}, "barrier_rests_on_an_extended_curve_in": "r²SCAN", "barrier_on_the_curves_eV": {"HSE06": 0.0, "DD-r²SCAN": 0.05, "r²SCAN": 0.0}, "Marcus's_barrier_eV": {"HSE06": 0.07, "DD-r²SCAN": 0.03, "HISS": 0.09}, "no_cross_section": "No usable electron–phonon coupling was obtained."}, "agreement_between_methods": {"the_level_lies": {"in the gap's lower half": "HSE06, DD-r²SCAN, HISS and r²SCAN"}, "the_lower_barrier_on_the_curves_is": {"the hole's": "HSE06, DD-r²SCAN and r²SCAN", "neither, within 0.05 eV or both too high": "HISS"}, "the_electron's_capture_is": {"not inverted": "HSE06, DD-r²SCAN, HISS and r²SCAN"}, "the_hole's_capture_is": {"not inverted": "HSE06, DD-r²SCAN and HISS", "inverted": "r²SCAN"}, "range_of_λ_among_the_hybrids_as_percent_of_its_mean": 22}, "atoms_in_HSE06": {"orbital_that_takes_the_carrier": "By Löwdin's projections at x = 0.5 and one k-point, which can make like atoms differ, it has 43% on O1 (mostly p) and 42% on O2 (mostly p), and 0% on the half of the atoms that is furthest from the defect.", "bonds_and_near_distances_that_change_most_Å_from_0_to_-1": ["Si1–O1 3.154 → 1.620", "Si1–F1 1.584 → 2.742", "O1–O2 1.438 → 2.261", "Si2–F1 2.498 → 1.697", "Si2–O2 2.411 → 1.862", "O3–Si2 1.605 → 1.731"], "columns": "atom | place at x = 0, in Å from the defect's middle | move to x = 1, in Å | moments at x = 0 and 1, in μB | Bader charges likewise", "nearest_atoms": ["O1 | 1.03 1.10 0.65 | -0.54 -0.90 -1.18 | 0.00 0.31 | -0.85 -1.39", "F1 | 0.18 -1.25 0.44 | -0.34 0.29 0.96 | 0.00 0.00 | -0.87 -0.89", "F2 | -0.99 0.34 -0.73 | -0.89 -0.38 0.79 | 0.00 0.01 | -0.87 -0.88", "O2 | 1.31 1.73 1.91 | -0.21 -0.57 -0.49 | 0.00 0.56 | -0.83 -1.16", "Si1 | 0.96 -1.66 -0.88 | 0.05 0.42 -0.19 | 0.00 0.02 | 3.36 3.33", "Si2 | -0.61 1.11 0.60 | 0.05 -0.53 0.21 | 0.00 0.01 | 3.34 3.38", "O3 | -1.15 2.59 0.27 | 0.32 -0.42 -0.10 | 0.00 0.01 | -1.67 -1.65", "O4 | -1.27 0.51 1.92 | 0.01 0.42 0.37 | 0.00 0.01 | -1.66 -1.65"]}, "curves_in_HSE06": {"columns": "x | Q in u½Å | the cell's energy in eV above its own minimum, of F_i–F_i(0) | of F_i–F_i(-1). Brackets mark a point that the curve leaves out, as one charge's electrons are changing their state there or before it, and a dash one that wasn't obtained.", "points": ["-0.20 | -2.85 | 2.632 | (7.466)", "-0.15 | -2.18 | 1.427 | (6.274)", "-0.11 | -1.49 | 0.622 | (5.478)", "-0.06 | -0.86 | 0.194 | (5.055)", "0.00 | 0.00 | 0.000 | (4.850)", "0.10 | 1.42 | 0.413 | 4.540", "0.20 | 2.84 | 1.403 | 4.253", "0.30 | 4.26 | 2.634 | 4.290", "0.40 | 5.68 | 3.799 | 4.343", "0.50 | 7.09 | 4.636 | 4.129", "0.60 | 8.51 | 4.956 | 3.491", "0.70 | 9.93 | 4.656 | 2.480", "0.80 | 11.35 | 4.048 | 1.341", "0.90 | 12.77 | 3.489 | 0.398", "1.00 | 14.19 | 3.324 | 0.000", "1.06 | 15.07 | 3.583 | 0.195", "1.11 | 15.71 | 4.019 | 0.621", "1.16 | 16.42 | (4.798) | 1.419", "1.21 | 17.13 | (5.953) | 2.616"]}, "host_crystal": {"primitive_cell_Å": ["4.9192 0.0000 0.0000", "-2.4596 4.2602 0.0000", "0.0000 0.0000 5.4160"], "supercell_matrix": [[-2, 1, 0], [-2, -3, 0], [2, 1, 2]], "nearest_image_Å": 13, "means_over_directions_in_r²SCAN": {"optical_permittivity": 2.4, "static_permittivity": 4.5, "mean_longitudinal_optical_phonon_meV": 124}, "masses_of_one_band_and_valley_in_HSE06": {"electron": {"density_of_states": 0.49, "harmonic_mean": 0.49}, "hole": {"density_of_states": 4.2, "harmonic_mean": 3.0}}}, "notes_on_the_results": {"notes_with_values_in_HSE06_unless_they_name_another_method": ["This F_i–F_i(0) lies 0.09 eV above the lowest that was found at that charge, and so is metastable. The level between the two charges' lowest states is at 3.67 eV from the valence band's edge.", "At the other charge's structure F_i–F_i(0) has a lower electronic state than the one whose values are given: by 0.91 eV in HSE06 (net spin 2 μB), 2.36 eV in DD-r²SCAN (net spin 2 μB), 1.83 eV in HISS (net spin 2 μB) and 0.45 eV in r²SCAN (net spin 2 μB).", "F_i–F_i(-1) is never the lowest charge (a negative U), by at least 0.31 eV: 0 and -2 are equal at 3.36 eV from the valence band's edge.", "In HSE06, DD-r²SCAN, HISS and r²SCAN a curve has a hump between the minima, so the straight line is a poor path, and its barriers, phonon energies and cross-sections may be far off.", "In r²SCAN the carrier changes its orbital on the defect between the minima. The curves keep to one orbital, so barriers beyond that change are less sure.", "A level that involves a strongly relaxed state can depend on the cell. "]}, "run_times": ["HSE06 relaxation and search for lower electronic states in our DFT code, 4 runs (146 atoms): 20 to 36 s each on one H100.", "HSE06 in our DFT code: both charges' relaxations, the points of both curves, and the searches for lower electronic states (146 atoms): 200 s on one H100.", "HSE06 relaxation of the perfect supercell, and band edges in the primitive cell, in our DFT code (144 atoms): 15 s on one H200.", "DD-r²SCAN in our DFT code: both charges' relaxations, the points of both curves, and the searches for lower electronic states (146 atoms): 371 s on one H100.", "DD-r²SCAN relaxation of the perfect supercell, and band edges in the primitive cell, in our DFT code (144 atoms): 16 s on one H200.", "HISS in our DFT code: both charges' relaxations, the points of both curves, and the searches for lower electronic states (146 atoms): 278 s on one H100.", "HISS relaxation of the perfect supercell, and band edges in the primitive cell, in our DFT code (144 atoms): 24 s on one H200.", "r²SCAN in our DFT code: both charges' relaxations, the points of both curves, and the searches for lower electronic states (146 atoms): 927 s on 32 vCPUs (AMD EPYC 9755).", "r²SCAN relaxation of the perfect supercell, and band edges in the primitive cell, in our DFT code (144 atoms): 10 s on 32 vCPUs (AMD EPYC)."]}